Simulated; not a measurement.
{"series": "Exchange of hydroxide, oxide or water for C₇H₆O₃, to give M(IV) with 1 × salicylate, at a net charge of −1", "what_changes": "the element M", "about": "These values are gathered from the members' own records, and the series may have further members that aren't given here. A pair of members is compared in the methods that have both. The methods disagree on it if two put it in opposite orders, each by more than any stated margin, and it's otherwise too close to tell if one is within that margin. Signs are counted likewise. A percentage is null where the mean size is within the margin. Agreement between methods doesn't show that they're right.", "quantities": [{"quantity": "log₁₀ K of exchange, with 12 outer waters", "methods_and_checks": ["Single points in def2-TZVPD and SMD water, with any CCSD(T) in a local approximation (DLPNO) and near its basis limit, on B3LYP-D4's structures and vibrations of the lowest forms that a learned potential proposed, at 25 °C. Any CCSD(T) has ωB97M-V's outer waters. All methods share their arrangements, which scatter by about 6 kJ/mol a solute, so small differences between members may be chance. We found too few measured constants of this sort to check it. As a rough guide, this is the check of our binding constants. Against 553 binding constants that were measured, or follow from measured constants, ωB97M-V's values with 12 outer waters were 2.5 powers of ten off on average (50% of their mean size), with a mean error of +1.8."], "members": [{"member": "Si", "note": "[SiO(OH)₃]⁻ + C₇H₆O₃ ⇌ [Si(C₇H₄O₃)(OH)₃]⁻ + H₂O.", "ωB97M-V": 1.9, "PBE0-D3(BJ)": -0.1, "r²SCAN-D4": -0.1, "CCSD(T)": 2.4}, {"member": "Ge", "note": "[Ge(OH)₅]⁻ + C₇H₆O₃ ⇌ [Ge(C₇H₄O₃)(OH)₃]⁻ + 2 H₂O.", "ωB97M-V": 7.6, "PBE0-D3(BJ)": 7.4, "r²SCAN-D4": 6.8, "CCSD(T)": 8.6}], "agreement": {"margin": 0.5, "all methods": {"on_each_member's_sign": {"agree": 1, "disagree": 0, "too_close_to_tell": 1}, "on_each_pair's_order": {"agree": 1, "disagree": 0}}, "PBE0-D3(BJ) against ωB97M-V": {"on_each_member's_sign": {"agree": 1, "disagree": 0, "too_close_to_tell": 1}, "on_each_pair's_order": {"agree": 1, "disagree": 0}, "mean_difference": -1.1, "mean_absolute_difference_as_percent_of_the_mean_size": 23.2, "mean_absolute_difference_in_changes_between_members_as_percent_of_their_mean_size": 31.6}, "r²SCAN-D4 against ωB97M-V": {"on_each_member's_sign": {"agree": 1, "disagree": 0, "too_close_to_tell": 1}, "on_each_pair's_order": {"agree": 1, "disagree": 0}, "mean_difference": -1.4, "mean_absolute_difference_as_percent_of_the_mean_size": 29.5, "mean_absolute_difference_in_changes_between_members_as_percent_of_their_mean_size": 21.1}, "CCSD(T) against ωB97M-V": {"on_each_member's_sign": {"agree": 2, "disagree": 0}, "on_each_pair's_order": {"agree": 1, "disagree": 0}, "mean_difference": 0.75, "mean_absolute_difference_as_percent_of_the_mean_size": 15.8, "mean_absolute_difference_in_changes_between_members_as_percent_of_their_mean_size": 8.8}}}, {"quantity": "log₁₀ K of exchange, with no outer waters", "methods_and_checks": ["Single points in def2-TZVPD and SMD water, with any CCSD(T) in a local approximation (DLPNO) and near its basis limit, on B3LYP-D4's structures and vibrations of the lowest forms that a learned potential proposed, at 25 °C. Each species' form was chosen by ωB97M-V, allowing for outer waters, and so needn't be its lowest without them, or in another method. We found too few measured constants of this sort to check it. As a rough guide, this is the check of our binding constants. Against 553 binding constants that were measured, or follow from measured constants, ωB97M-V's values with no outer waters were 9.3 powers of ten off on average (185% of their mean size), with a mean error of +9.3."], "members": [{"member": "Si", "note": "[SiO(OH)₃]⁻ + C₇H₆O₃ ⇌ [Si(C₇H₄O₃)(OH)₃]⁻ + H₂O.", "ωB97M-V": 5.1, "PBE0-D3(BJ)": 4.5, "r²SCAN-D4": 4.4, "LC-ωPBE-D3(BJ)": 5.6, "CCSD(T)": 5.6}, {"member": "Ge", "note": "[Ge(OH)₅]⁻ + C₇H₆O₃ ⇌ [Ge(C₇H₄O₃)(OH)₃]⁻ + 2 H₂O.", "ωB97M-V": 6.8, "PBE0-D3(BJ)": 6.5, "r²SCAN-D4": 5.7, "LC-ωPBE-D3(BJ)": 7.5, "CCSD(T)": 7.7}], "agreement": {"margin": 0.5, "all methods": {"on_each_member's_sign": {"agree": 2, "disagree": 0}, "on_each_pair's_order": {"agree": 1, "disagree": 0}}, "PBE0-D3(BJ) against ωB97M-V": {"on_each_member's_sign": {"agree": 2, "disagree": 0}, "on_each_pair's_order": {"agree": 1, "disagree": 0}, "mean_difference": -0.45, "mean_absolute_difference_as_percent_of_the_mean_size": 7.6, "mean_absolute_difference_in_changes_between_members_as_percent_of_their_mean_size": 17.6}, "r²SCAN-D4 against ωB97M-V": {"on_each_member's_sign": {"agree": 2, "disagree": 0}, "on_each_pair's_order": {"agree": 1, "disagree": 0}, "mean_difference": -0.9, "mean_absolute_difference_as_percent_of_the_mean_size": 15.1, "mean_absolute_difference_in_changes_between_members_as_percent_of_their_mean_size": 23.5}, "LC-ωPBE-D3(BJ) against ωB97M-V": {"on_each_member's_sign": {"agree": 2, "disagree": 0}, "on_each_pair's_order": {"agree": 1, "disagree": 0}, "mean_difference": 0.6, "mean_absolute_difference_as_percent_of_the_mean_size": 10.1, "mean_absolute_difference_in_changes_between_members_as_percent_of_their_mean_size": 11.8}, "CCSD(T) against ωB97M-V": {"on_each_member's_sign": {"agree": 2, "disagree": 0}, "on_each_pair's_order": {"agree": 1, "disagree": 0}, "mean_difference": 0.7, "mean_absolute_difference_as_percent_of_the_mean_size": 11.8, "mean_absolute_difference_in_changes_between_members_as_percent_of_their_mean_size": 23.5}}}, {"quantity": "the product's shortest bond from the centre to that ligand, in Å", "methods_and_checks": ["B3LYP-D4 in C-PCM water, with no outer waters. Each species' form was chosen by ωB97M-V, allowing for outer waters, and so needn't be its lowest without them, or in another method."], "members": [{"member": "Si", "note": "In [Si(C₇H₄O₃)(OH)₃]⁻.", "B3LYP-D4": 1.704}, {"member": "Ge", "note": "In [Ge(C₇H₄O₃)(OH)₃]⁻.", "B3LYP-D4": 1.838}]}]}